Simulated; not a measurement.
{"formula": "Mo2Br8Cl", "space_group": "C2/m", "property": "Bader charges", "method": {"name": "r²SCAN+U+rVV10 (U = 2.7 eV on Mo), with Bader's analysis of the density", "program": "our DFT code", "known_error": "In our tests on over 100 crystals, our DFT code's and VASP's mean charges of an element differed by 0.01 e in the median, and by about 0.3 e at most, in perchlorates, where our DFT code's match a calculation with all the electrons."}, "notes": ["Sites are numbered by element in the order of the structure's list, and are given only where an element's atoms differ by 0.05 e or more.", "A Bader charge is not an oxidation state: in a salt it's usually smaller, and in an alloy it also counts how the atoms share the space.", "Our own script averages the atoms' charges, and gives any maximum of the density on a bond between two like atoms of a non-metal or metalloid to those atoms.", "The remaining notes are on the crystal's structure and ground state.", "r²SCAN+U+rVV10 can choose the wrong magnetic order, or give one to a crystal that really has none."], "caution": "The crystal's structure or ground state is in some doubt; see the notes after the results.", "values": {"mean_charges_e": {"Mo": 1.74, "Br": -0.36, "Cl": -0.63}, "charges_of_unlike_sites_e": {"Br1": -0.43, "Br2": -0.37, "Br3": -0.31}, "mean_basin_volumes_Å3": {"Mo": 13.5, "Br": 36.1, "Cl": 29.5}}, "structure": {"cell": {"a": 8.14, "b": 11.297, "c": 8.057, "beta": 90}, "sites": [["Mo", "4i", 0.1093, 0, 0.2885], ["Br", "4i", 0.2068, 0, 0.5888], ["Br", "4i", 0.3907, 0, 0.1929], ["Br", "8j", 0.0627, 0.2149, 0.2918], ["Cl", "2a", 0, 0, 0]], "relaxed_in": "r²SCAN+U+rVV10 (U = 2.7 eV on Mo)", "starting_structure": "a calculated one from the Alexandria database"}, "ground_state": {"method": "r²SCAN+U+rVV10", "program": "our DFT code", "energy_above_hull_meV_per_atom": 175, "magnetic_order": "antiferromagnetic"}, "notes_on_the_results": {"notes": ["The basins leave out 7% of the cell, where the density is under 0.001 electrons per bohr³.", "The remaining notes are on the crystal's structure and ground state.", "A U works against bonds between atoms of Mo or W, and favours moments in their place. In this crystal, atoms of Mo or W have moments, and their polyhedra share edges or faces. Not all such neighbours really bond. But if these do, their moments, their couplings and the gap may be false, and a form with shorter bonds may be more stable.", "The gap in r²SCAN+U+rVV10 may be too narrow, but a U on Mo or W can also open a gap in a crystal that is really a metal."]}, "run_times": {"this_property": ["Our DFT code, r²SCAN+U+rVV10 single point with Bader charges (22 atoms, 147 k-points, spin-polarised): 2.8 min on 16 vCPUs (Intel Xeon)."]}}